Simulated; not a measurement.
{"formula": "CoZrF6", "space_group": "R-3", "property": "effective masses", "method": {"name": "r²SCAN+U without spin–orbit coupling or phonons, as the bare bands' conductivity masses, averaged over each edge's carriers at 300 K", "program": "The DFT code and BoltzTraP2 26.3.1"}, "notes": ["A carrier's mass is the harmonic mean over directions.", "The distance to the next band is the least at one k-point, among the states within 0.1 eV of the edge.", "The moments are held in their order, which a real crystal may have lost at 300 K. Another order, even of nearly the same energy, can halve or double a heavy mass.", "Values are capped at 50 mₑ. A heavier mass is only rough, and the interpolation's noise can make it far too light.", "These masses can depend strongly on the U, and with the same U two codes differed by a quarter in one of our tests. Real carriers in such a crystal may hop as small polarons, which are left out.", "The remaining notes are on the crystal's structure and ground state.", "In our tests on five chlorides and bromides, the gap in r²SCAN with a U was up to 1.5 eV too narrow. We have tested no fluoride, whose gap may be several eV too narrow.", "r²SCAN+U can choose the wrong magnetic order, or give one to a crystal that really has none."], "caution": "Some of these results are doubtful; see the notes after them.", "structure": {"cell": {"a": 5.481, "c": 13.911}, "sites": [["Co", "3a", 0, 0, 0], ["Zr", "3b", 0, 0, 0.5], ["F", "18f", -0.0028, 0.4074, 0.7498]], "relaxed_in": "r²SCAN+U (U = 2.3 eV on Co)", "starting_structure": "a measured one from the Crystallography Open Database"}, "values": {"electron_mass_mₑ": 33, "electron_masses_by_direction_mₑ": {"in the ab plane": 22, "along c": "over 50"}, "electron_density_of_states_mass_mₑ": 15, "effective_density_of_conduction_states_at_300_K_per_cm3": 1.5e+21, "distance_to_the_next_conduction_band_of_its_spin_eV": 0.78, "hole_mass_mₑ": 48, "hole_masses_by_direction_mₑ": {"in the ab plane": 32, "along c": "over 50"}, "hole_density_of_states_mass_mₑ": 29, "effective_density_of_valence_states_at_300_K_per_cm3": 4e+21, "distance_to_the_next_valence_band_of_its_spin_eV": 0.0}, "ground_state": {"method": "r²SCAN+U", "program": "dft", "energy_above_hull_meV_per_atom": 21, "magnetic_order": "antiferromagnetic"}, "notes_on_the_results": {"notes": ["Electrons: 21.8 mₑ in the ab plane and 9200 along c, with a harmonic mean of 32.6. Their density-of-states mass, with all bands and valleys, is 15.2 mₑ. At the edge's own wavevector, the next band of its spin lies 0.90 eV higher. Among the states within 0.1 eV of the edge, that vertical distance falls to about 0.78 eV.", "Holes: 32.2 mₑ in the ab plane and 1900 along c, with a harmonic mean of 47.8. Their density-of-states mass, with all bands and valleys, is 29.4 mₑ. At the edge's own wavevector, the next band of its spin lies 0.07 eV lower. Among the states within 0.1 eV of the edge, that vertical distance falls to zero.", "The magnetic cell is twice as large as the crystal's primitive cell. That folds the bands, so the next band can be the same one, brought from another wavevector."], "on_the_method": {"known_error": "We have no test on magnets or on bands as narrow as its electrons' and holes', whose masses depend strongly on the functional and the U, and whose real carriers often hop as small polarons."}}, "run_times": {"this_property": ["r²SCAN+U single point with band energies, 4 runs (16 atoms, 196 k-points, spin-polarised): from 9 s (bands at 46 k-points) to 59 s (bands at 320 k-points) on 16 vCPUs, summing to 1.7 min.", "BoltzTraP2, band interpolation and Boltzmann transport (16 atoms, 6 bands, 46 irreducible k-points): 5 s on 4 vCPUs (AMD EPYC).", "Together these used 28 vCPU-minutes."]}}